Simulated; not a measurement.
{"formula": "Sr2WMoO6", "space_group": "P2_1/c", "property": "band gap and magnetic moments under pressure", "method": {"name": "r²SCAN+U (U = 3 eV on W and 2.7 eV on Mo), from cells of slightly less and more volume with the shape and atoms relaxed, at 0 K", "program": "dft", "known_error": "In our tests of r²SCAN on nine mostly stiff crystals without moments, the gap's dE/d ln V was on average 1.0 eV from the measured one and its dE/dP 7 meV per GPa, though a soft crystal's error per GPa can be many times that, and those tests say nothing of a magnet's slopes."}, "notes": ["The slopes leave out spin–orbit coupling, which can change them.", "The remaining notes are on the crystal's structure and ground state.", "The gap in r²SCAN+U may be too narrow, but a U on Mo or W can also open a gap in a crystal that is really a metal.", "The magnetic orders were compared without spin–orbit coupling, which is strong on W, and can change which is lowest.", "r²SCAN+U can choose the wrong magnetic order, or give one to a crystal that really has none."], "caution": "The crystal's structure or ground state is in some doubt; see the notes after the results.", "values": {"gap_slope_with_pressure_meV_per_GPa": -8.8, "gap_slope_with_log_volume_eV": 1.5, "least_direct_gap_slope_with_log_volume_eV": 1.39, "log_moment_slope_with_log_volume": 0.41, "hydrostatic_bulk_modulus_GPa": 171}, "structure": {"cell": {"a": 5.724, "b": 5.74, "c": 9.771, "beta": 126}, "sites": [["Sr", "4e", 0.2574, 0.0242, 0.7499], ["W", "2a", 0, 0, 0], ["Mo", "2d", 0.5, 0, 0.5], ["O", "4e", 0.1783, 0.0083, 0.2381], ["O", "4e", 0.2489, 0.7277, 0.0332], ["O", "4e", 0.3041, 0.216, 0.0318]], "relaxed_in": "r²SCAN+U (U = 3 eV on W and 2.7 eV on Mo)", "starting_structure": "a calculated one from the Alexandria database"}, "ground_state": {"method": "r²SCAN+U", "program": "dft", "energy_above_hull_meV_per_atom": 0, "band_gap_eV": 1.26, "band_gap_with_spin_orbit_eV": 1.22, "magnetic_order": "antiferromagnetic"}, "notes_on_the_results": {"notes": ["With 2% less and more volume (steps of 0.02 in ln V), and the shape and atoms relaxed, in the same magnetic order, the pressure changes by +3.57 and −3.27 GPa, which is a bulk modulus of 171 GPa. Each 1% of volume changes a by 0.31%, b by 0.37% and c by 0.31%, and the angles too.", "The r²SCAN+U gap changes by −30 meV when squeezed and by +30 meV when stretched, so dE/d ln V is 1.50 eV and dE/dP is −8.8 meV per GPa.", "The least direct gap changes by −28 meV when squeezed and by +28 meV when stretched, so its dE/d ln V is 1.39 eV and its dE/dP is −8.1 meV per GPa.", "The integral of the spin density's size, which is 0.37 μB per atom, changes by −0.82% when squeezed and by +0.80% when stretched, so d ln m/d ln V is 0.41.", "The remaining notes are on the crystal's structure and ground state.", "The lowest calculated mixture of competing phases rests on the fitted energy of Mo, with which that metal's compounds are usually off by 0.1 eV for each of its atoms, and seldom by over 0.3. Alloys and other metal-rich compounds of Mo are left out in r²SCAN+U, and one of them might lower the mixture."]}, "run_times": {"this_property": ["r²SCAN+U relaxation in a fixed cell, 7 runs (20 atoms, 150 k-points, spin-polarised): from 40 s (2 steps) to 1.7 min (6 steps) on 16 vCPUs (AMD EPYC), summing to 7.8 min.", "r²SCAN+U single point with band energies, 3 runs (20 atoms, 150 k-points, bands at 83 k-points, spin-polarised): 31 to 48 s each on 16 vCPUs (AMD EPYC), summing to 1.9 min.", "Together these used 2.6 vCPU-hours."]}}